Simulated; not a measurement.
{"formula": "La4FeSn", "space_group": "Immm", "property": "orbital make-up of the electronic states", "method": {"name": "r²SCAN, with Löwdin's projections of the states", "program": "our DFT code", "known_error": "In our tests on 61 crystals, our DFT code and VASP agreed within 0.05 eV on a centre and 1 point on a share nine times in ten, but another choice of orbitals often changes a share by 10 to 60% of itself, and typically moves a centre by 0.1 eV, or by 0.3 for an early metal's d and 0.7 for a metal's p."}, "notes": ["Our DFT code projects the states on free atoms' orbitals, made orthogonal by Löwdin's method, and our own script averages over energy, so counts and shares are approximate.", "A shell's centre is the mean energy of the middle 80% of its filled states, over all its element's atoms, and its marks are the means around their 10% and 90% points. Its count includes its share of the bonds, so a formally empty shell has one too.", "Energies are from the Fermi level, and states are counted down to −12 eV, or −17 for La 5d, Sn 5s and Sn 5p. A shell may have gaps between its marks, so its centre is a mean and needn't be a level. Weight in a distant band can pull a mark far out, and the centre too.", "Densities of states are of both spins, and are converged to about 5%, except beside narrow peaks and in dips. Those at the Fermi level are averaged over about 0.1 eV, so beside a steep edge they take in its tail.", "The rest of the states lies in shells that aren't named, such as most elements' outer s, or in no orbital, as between the atoms. Most metals' empty p shells aren't projected on, so their neighbours' counts and shares take in part of that weight.", "The d shell of La is wide enough to take in part of the neighbours' states, so its weight in the filled states and at the Fermi level can be too high.", "The f shell of La is empty in the free atom, so its count is mixed in from other states, and its weight in the filled states and at the Fermi level depends much on the projection.", "These states are calculated without spin–orbit coupling, which would split Sn 5p.", "The remaining notes are on the crystal's structure and ground state.", "r²SCAN puts the magnetic metals Cr, Fe and Co too low in energy beside many of their compounds, so one that has been made can seem unstable, most of all where that element is among its competing phases.", "r²SCAN can give a metal moments that are too large, or that the real one lacks, and can choose the wrong order."], "caution": "The crystal's structure or ground state is in some doubt; see the notes after the results.", "values": {"filled_shells": {"La 5d": {"electrons_per_atom": 2.3, "centre_eV": -1.48, "lower_mark_eV": -3.6, "upper_mark_eV": -0.3}, "La 4f": {"electrons_per_atom": 0.2, "centre_eV": -1.11, "lower_mark_eV": -2.7, "upper_mark_eV": -0.2}, "Fe 3d": {"electrons_per_atom": 6.7, "centre_eV": -2.28, "lower_mark_eV": -3.5, "upper_mark_eV": -0.8}, "Sn 5s": {"electrons_per_atom": 1.4, "centre_eV": -7.13, "lower_mark_eV": -7.3, "upper_mark_eV": -6.4}, "Sn 5p": {"electrons_per_atom": 2.9, "centre_eV": -1.88, "lower_mark_eV": -2.7, "upper_mark_eV": -0.9}}, "states_at_the_fermi_level_per_eV_per_atom": 0.85, "mean_states_per_eV_per_atom_in_ranges_from_the_fermi_level": {"−1.5 to 0 eV": 0.97, "−0.3 to 0 eV": 0.73, "0 to 0.3 eV": 1.15, "0 to 1.5 eV": 1.45}, "shares_at_the_fermi_level_percent": {"La 5d": 70, "Fe 3d": 8, "La 4f": 8, "Sn 5p": 3, "Sn 5s": 1, "the rest": 10}, "states_at_the_fermi_level_per_eV_per_atom_of_its_element": {"La 5d": 0.9, "La 4f": 0.097, "Fe 3d": 0.4, "Sn 5s": 0.03, "Sn 5p": 0.17}}, "structure": {"cell": {"a": 6.189, "b": 7.351, "c": 16.01}, "sites": [["La", "4g", 0, 0.2776, 0], ["La", "4i", 0, 0, 0.1921], ["La", "8l", 0, 0.2366, 0.3799], ["Fe", "4e", 0.3112, 0, 0], ["Sn", "4j", 0.5, 0, 0.3054]], "relaxed_in": "r²SCAN", "starting_structure": "a calculated one from the Alexandria database"}, "ground_state": {"method": "r²SCAN", "program": "our DFT code", "energy_above_hull_meV_per_atom": 89, "magnetic_order": "ferromagnetic", "kind_of_order_is_decided_in_this_method": false}, "notes_on_the_results": {"notes": ["Within 1.5 eV of the Fermi level the density of states, per eV and atom and averaged over about 0.1 eV, is highest (2.25) at the upper end of that range. Within 1.5 eV of the Fermi level it is lowest (0.71) at −0.20 eV.", "The remaining notes are on the crystal's structure and ground state.", "The crystal's relaxation moved far from the starting structure.", "The crystal's relaxation began in space group C2/m with 12 atoms in the primitive cell, and ended within 0.03 Å of the higher symmetry of space group Immm.", "The magnetic order is undecided, since the lowest states are too close to rank with confidence."]}, "run_times": {"this_property": ["Our DFT code, r²SCAN single point with density of states (12 atoms, 6×6×6 k-mesh, 1,200-point k-mesh for the density of states, spin-polarised): 3.8 min on 16 vCPUs (AMD EPYC)."]}}